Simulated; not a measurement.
{"formula": "AlPaTiO6", "space_group": "P-31c", "property": "orbital make-up of the electronic states", "method": {"name": "r²SCAN, with Löwdin's projections of the states", "program": "our DFT code", "known_error": "In our tests on 61 crystals, our DFT code and VASP agreed within 0.05 eV on a centre and 1 point on a share nine times in ten, but another choice of orbitals often changes a share by 10 to 60% of itself, and typically moves a centre by 0.1 eV, or by 0.3 for an early metal's d and 0.7 for a metal's p."}, "notes": ["Our DFT code projects the states on free atoms' orbitals, made orthogonal by Löwdin's method, and our own script averages over energy, so counts and shares are approximate.", "A shell's centre is the mean energy of the middle 80% of its filled states, over all its element's atoms, and its marks are the means around their 10% and 90% points. Its count includes its share of the bonds, so a formally empty shell has one too.", "What a shell has below the lowest energy that is counted, as in the 2s bands of N, O and F, is left out, so its count can be short.", "Energies are from the valence-band top, and states are counted down to −12 eV. A shell may have gaps between its marks, so its centre is a mean and needn't be a level. Weight in a distant band can pull a mark far out, and the centre too.", "In reality the 5f states of Pa are much changed by spin–orbit coupling and by correlation, which are left out, so their figures are only a rough guide.", "The shares of the highest filled and the lowest empty state are means over any states that are degenerate with them. Those within 0.3 eV can differ, since a flatter band nearby can outweigh that state.", "The rest of the states lies in shells that aren't named, such as most elements' outer s, or in no orbital, as between the atoms. Most metals' empty p shells aren't projected on, so their neighbours' counts and shares take in part of that weight.", "The d shell of Pa is wide enough to take in part of the neighbours' states, so its weight in the filled states can be too high.", "The remaining notes are on the crystal's structure and ground state.", "Few compounds of Pa have been made, so a missing competing phase is likelier than usual.", "Where empty 5f levels set the gap, that in r²SCAN can be far narrower than a hybrid functional's, and we haven't tested it against measurement.", "With spin–orbit coupling a gap in r²SCAN is usually too narrow, so it needn't be nearer the real one than the gap without."], "structure": {"cell": {"a": 4.975, "c": 9.522}, "sites": [["Al", "2c", "1/3", "2/3", 0.25], ["Pa", "2b", 0, 0, 0], ["Ti", "2d", "2/3", "1/3", 0.25], ["O", "12i", 0.0078, 0.358, 0.1386]], "relaxed_in": "r²SCAN", "starting_structure": "a calculated one from the Alexandria database"}, "values": {"filled_shells": {"Al 3p": {"electrons_per_atom": 0.6, "centre_eV": -3.76, "lower_mark_eV": -4.7, "upper_mark_eV": -1.8}, "Pa 6d": {"electrons_per_atom": 1.5, "centre_eV": -3.33, "lower_mark_eV": -4.8, "upper_mark_eV": -1.2}, "Pa 5f": {"electrons_per_atom": 1.4, "centre_eV": -1.88, "lower_mark_eV": -3.7, "upper_mark_eV": -0.7}, "Ti 3d": {"electrons_per_atom": 1.9, "centre_eV": -3.14, "lower_mark_eV": -4.6, "upper_mark_eV": -1.3}, "O 2p": {"electrons_per_atom": 4.8, "centre_eV": -2.22, "lower_mark_eV": -4.4, "upper_mark_eV": -0.5}}, "shares_within_0.3_eV_of_the_valence_band_top_percent": {"O 2p": 92, "Ti 3d": 1, "Pa 6d": 1, "Pa 5f": 1, "the rest": 4}, "shares_within_0.3_eV_of_the_conduction_band_bottom_percent": {"Pa 5f": 73, "Ti 3d": 23, "O 2p": 2, "the rest": 1}, "shares_of_the_highest_filled_state_percent": {"O 2p": 94, "Ti 3d": 1, "Pa 5f": 1, "Al 3p": 1, "the rest": 4}, "shares_of_the_lowest_empty_state_percent": {"Pa 5f": 59, "Ti 3d": 37, "O 2p": 2, "the rest": 1}}, "ground_state": {"method": "r²SCAN", "program": "our DFT code", "energy_above_hull_meV_per_atom": 14, "magnetic_order": "none"}, "run_times": {"this_property": ["Our DFT code, r²SCAN single point with density of states (18 atoms, 108 k-points, 1,014-point k-mesh for the density of states): 16 s on 16 vCPUs (Intel Xeon)."]}}